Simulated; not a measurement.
{"formula": "TlCuHfTe2Se", "space_group": "Cmcm", "property": "relaxed structure and formation energy", "method": {"name": "r²SCAN+rVV10", "program": "our DFT code"}, "notes": ["A learned potential took the relaxation's first steps, and DFT finished it. No distortion of lower symmetry was looked for, except any that an order of spins or orbitals brings, so the crystal may be unstable against one.", "The values with spin–orbit coupling rest on a further run, with no atom moved. All the others leave it out. In our tests on six compounds, our DFT code and VASP differed by 0.01 eV per atom on average in the coupling's effect on the formation energy.", "The hull is built from a list of measured and predicted phases of these elements, in the same method. Most of those were relaxed by a learned potential and then loosely by DFT, which in a few left the potential's cell as it was.", "In our tests the cohesive energies of 22 transition metals missed by 0.4 eV per atom on average, and a compound carries its elements' errors in proportion.", "Without spin–orbit coupling, which lowers free atoms of Tl, Pb, Bi and Po, the cohesive energy is too high.", "Our list of phases has no other structure of this formula, so none was compared.", "Its two gaps alone don't show whether spin–orbit coupling has inverted the bands.", "r²SCAN+rVV10 puts Cu's and Ag's filled d levels too high, so such a compound's gap is typically 0.6 to 1.1 eV too narrow, and can close."], "caution": "Some of these results are doubtful; see the notes after them.", "values": {"formation_energy_eV_per_atom": -0.748, "energy_above_hull_meV_per_atom": 5, "cohesive_energy_eV_per_atom": 4.23, "band_gap_eV": 0.25, "gap_is_direct": true, "least_direct_gap_eV": 0.25, "density_g_per_cm3": 8.34, "volume_Å3_per_atom": 25.9, "magnetic_order": "none", "formation_energy_with_spin_orbit_eV_per_atom": -0.719, "band_gap_with_spin_orbit_eV": 0.17, "least_direct_gap_with_spin_orbit_eV": 0.17, "dimensions_of_bonding": 3, "is_polar": false, "nearest_neighbours_Å": {"Cu–Se": 2.44, "Cu–Te": 2.57, "Hf–Se": 2.73, "Tl–Se": 3.32}, "neighbours": {"Tl": "2 Se at 3.32 Å and 6 Te (2 at 3.44 and 4 at 3.48 Å)", "Cu": "2 Se at 2.44 Å, 2 Te at 2.57 Å and 4 Hf at 3.30 Å [CuSe₂Te₂ tetrahedron]", "Hf": "2 Se at 2.73 Å, 4 Te at 2.89 Å and 4 Cu at 3.30 Å [HfSe₂Te₄ octahedron, angles 86 to 94°]", "Te": "1 Cu at 2.57 Å, 2 Hf at 2.89 Å and 3 Tl (1 at 3.44 and 2 at 3.48 Å)", "Se": "2 Cu at 2.44 Å (110° apart), 2 Hf at 2.73 Å and 2 Tl at 3.32 Å"}, "lowest_mixture_of_other_formulas": [{"formula": "TlCuHfTe3", "space_group": "Cmcm", "share_of_atoms": 0.5, "formation_energy_eV_per_atom": -0.625, "structure_is_from": "OQMD"}, {"formula": "HfSe2", "space_group": "P-3m1", "share_of_atoms": 0.25, "formation_energy_eV_per_atom": -1.545, "structure_is_from": "the Materials Project"}, {"formula": "TlCu2Te2", "space_group": "I4/mmm", "share_of_atoms": 0.119, "formation_energy_eV_per_atom": -0.184, "structure_is_from": "the Materials Project"}, {"formula": "Tl5Te3", "space_group": "I4/mcm", "share_of_atoms": 0.095, "formation_energy_eV_per_atom": -0.338, "structure_is_from": "the Materials Project"}, {"formula": "Cu", "share_of_atoms": 0.036}], "energy_above_that_mixture_meV_per_atom": 5}, "structure": {"cell": {"a": 4.001, "b": 15.091, "c": 10.294}, "sites": [["Tl", "4c", 0, 0.2644, 0.25], ["Cu", "4c", 0, 0.5325, 0.25], ["Hf", "4a", 0, 0, 0], ["Te", "8f", 0, 0.3657, 0.5494], ["Se", "4c", 0, 0.9404, 0.25]], "relaxed_in": "r²SCAN+rVV10", "before_relaxation": {"source": "a calculated one from the Open Quantum Materials Database", "space_group": "Cmcm", "cell": {"a": 4.013, "b": 15.356, "c": 10.317}, "sites": [["Tl", "4c", 0, 0.2597, 0.25], ["Cu", "4c", 0, 0.5315, 0.25], ["Hf", "4a", 0, 0, 0], ["Te", "8f", 0, 0.3667, 0.548], ["Se", "4c", 0, 0.9396, 0.25]]}}, "notes_on_the_results": {"notes": ["With a gap as narrow as this crystal's, r²SCAN+rVV10 can put the wrong valley lowest, as it does in Ge.", "Through its 6 Te and 2 Se, Tl shares faces with 2 Tl, edges with 4 Tl, 3 Cu and 6 Hf, and corners with 4 Cu and 4 Hf. Through its 2 Te and 2 Se, Cu shares edges with 3 Tl and 4 Hf, and corners with 4 Tl and 2 Cu (Cu–Se–Cu 110°). Through its 4 Te and 2 Se, Hf shares edges with 6 Tl, 4 Cu and 2 Hf, and corners with 4 Tl and 2 Hf (Hf–Se–Hf 141°).", "The formation energy is relative to hcp Tl, fcc Cu, hcp Hf, trigonal Te and trigonal Se.", "No moments survive from a start with parallel spins.", "The band gap is direct, at Γ."], "on_the_method": {"known_error": "On compounds with a large volume per atom in our tests, it missed measured formation enthalpies by 0.06 eV per atom and volumes by 1.7% on average. Its competing phases and elements may have used any of our builds. Put on one zero, their energies agreed within 0.13 meV per atom in nine of ten, but about one magnetic run in fifty ended in another state."}}, "run_times": {"relaxation_and_ground_state": ["The learned potential PET-MAD, first guess at the structure, which DFT may not use (12 atoms): 10 s on 4 vCPUs (Intel Xeon).", "Our DFT code, r²SCAN+rVV10 single point, 5 runs (12 atoms): from 15 s (40 k-points, spin-polarised, light settings) to 32 s (48 k-points, spin-polarised) on 4 vCPUs (Intel Xeon), summing to 2.1 min.", "Our DFT code, r²SCAN+rVV10 relaxation, 2 runs (12 atoms): 8 s (120 k-points, 2 steps) and 22 s (81 k-points, 9 steps) on 16 vCPUs.", "Our DFT code, r²SCAN+rVV10 single point with band energies (12 atoms, 80 k-points, bands at 99 k-points): 26 s on 16 vCPUs (Intel Xeon).", "Our DFT code, r²SCAN+rVV10 single point with band energies (12 atoms, 80 k-points, bands at 14 k-points): 47 s on 4 vCPUs (Intel Xeon).", "Our DFT code, r²SCAN+rVV10+SOC single point with band energies, 2 runs (12 atoms, 40 k-points): 23 s (bands at 10 k-points) and 33 s (with a search for the band edges over many further k-points) on 16 vCPUs (Intel Xeon).", "Together these used 42 vCPU-minutes."]}}